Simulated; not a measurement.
{"formula": "RbNbO3", "space_group": "P4mm", "property": "Bader charges", "method": {"name": "r²SCAN, with Bader's analysis of the density", "program": "our DFT code", "known_error": "In our tests on over 100 crystals, our DFT code's and VASP's mean charges of an element differed by 0.01 e in the median, and by about 0.3 e at most, in perchlorates, where our DFT code's match a calculation with all the electrons."}, "notes": ["Sites are numbered by element in the order of the structure's list, and are given only where an element's atoms differ by 0.05 e or more.", "A Bader charge is not an oxidation state: in a salt it's usually smaller, and in an alloy it also counts how the atoms share the space.", "Our own script averages the atoms' charges, and gives any maximum of the density on a bond between two like atoms of a non-metal or metalloid to those atoms.", "The remaining notes are on the crystal's structure and ground state.", "The measured crystal that matches it was made under high pressure, and may be only metastable at normal pressure.", "A real form can lie above another if it is made at high pressure or temperature. DFT can also misrank two forms, as r²SCAN puts rutile above anatase, and hcp Co above bcc.", "The gap in r²SCAN is typically 20 to 30% too narrow, by our tests."], "caution": "The crystal's structure or ground state is in some doubt; see the notes after the results.", "structure": {"cell": {"a": 3.837, "c": 5.506}, "sites": [["Rb", "1a", 0, 0, 0], ["Nb", "1b", 0.5, 0.5, 0.5083], ["O", "1b", 0.5, 0.5, 0.1854], ["O", "2c", 0.5, 0, 0.5974]], "relaxed_in": "r²SCAN", "starting_structure": "a measured one from the Crystallography Open Database"}, "values": {"mean_charges_e": {"Rb": 0.86, "Nb": 2.78, "O": -1.21}, "charges_of_unlike_sites_e": {"O1": -1.14, "O2": -1.25}, "mean_basin_volumes_Å3": {"Rb": 23.2, "Nb": 10.5, "O": 15.8}}, "ground_state": {"method": "r²SCAN", "program": "our DFT code", "energy_above_hull_meV_per_atom": 19, "magnetic_order": "none"}, "notes_on_the_results": {"notes": ["The remaining notes are on the crystal's structure and ground state.", "The crystal's relaxation moved far from the starting structure.", "Its volume ends 17% larger and its cell's c ends 28% longer than in the measured structure from which it began, which is beyond the usual error.", "The crystal lies 19 meV per atom above another structure of this formula, a measured one (COD 1530739) in space group P-1."]}, "run_times": {"this_property": ["Our DFT code, r²SCAN single point with Bader charges (5 atoms, 490 k-points): 5 s on 4 vCPUs (AMD EPYC)."]}}